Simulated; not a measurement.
{"formula": "Y6IrSn2", "space_group": "P-62m", "property": "relaxed structure and formation energy", "method": {"name": "r²SCAN", "program": "dft", "known_error": "On alloys and other crystals with few anions or none in our tests, it missed measured formation enthalpies by 0.05 eV per atom and volumes by 1.5% on average. Its competing phases and elements may have used any of our builds. Put on one zero, their energies agreed within 0.13 meV per atom in nine of ten, but about one magnetic run in fifty ended in another state."}, "notes": ["A learned potential took the relaxation's first steps, and DFT finished it. No distortion of lower symmetry was looked for, except any that an order of spins or orbitals brings, so the crystal may be unstable against one.", "The values with spin–orbit coupling rest on a further run, with no atom moved and the spins started along c. All the others leave it out.", "The hull is built from a list of measured and predicted phases of these elements, in the same method. Most of those were relaxed by a learned potential and then loosely by DFT, which in a few left the potential's cell as it was.", "In our tests the cohesive energies of 22 transition metals missed by 0.4 eV per atom on average, and a compound carries its elements' errors in proportion.", "The states at the Fermi level are averaged over about 0.1 eV.", "A label such as Y1 counts that element's sites, in the structure's order.", "The formation energy is relative to hcp Y (ferromagnetic in r²SCAN, unlike the real metal; the moments lower that metal by about 40 meV per Y atom), fcc Ir and grey Sn.", "Our list of phases has no other structure of this formula, so none was compared.", "r²SCAN puts grey tin, the reference for Sn, about 0.1 eV per atom too far below white tin, the metal (against the real difference in Mehl et al., arXiv:2010.07168). So a metal's formation energy can be about 0.1 eV too high for each Sn atom, as our fit to measured intermetallics also finds, with a wide scatter. That changes its energy above the hull only where elemental Sn is a competing phase.", "r²SCAN can give a metal moments that are too large, or that the real one lacks, and can choose the wrong order."], "caution": "Some of these results are doubtful; see the notes after them.", "structure": {"cell": {"a": 8.199, "c": 4.279}, "sites": [["Y", "3f", 0.3995, 0, 0], ["Y", "3g", 0.7585, 0, 0.5], ["Ir", "1a", 0, 0, 0], ["Sn", "2d", "1/3", "2/3", 0.5]], "relaxed_in": "r²SCAN", "before_relaxation": {"source": "a calculated one from the Alexandria database", "space_group": "P-62m", "cell": {"a": 8.169, "c": 4.306}, "sites": [["Y", "3f", 0.3995, 0, 0], ["Y", "3g", 0.7593, 0, 0.5], ["Ir", "1a", 0, 0, 0], ["Sn", "2d", "1/3", "2/3", 0.5]]}}, "values": {"formation_energy_eV_per_atom": -0.734, "energy_above_hull_meV_per_atom": 46, "cohesive_energy_eV_per_atom": 5.0, "band_gap_eV": 0.0, "states_at_fermi_level_per_eV_per_atom": 0.76, "unenhanced_sommerfeld_coefficient_mJ_per_K2_per_mol_of_atoms": 1.79, "density_g_per_cm3": 6.42, "volume_Å3_per_atom": 27.68, "magnetic_order": "ferromagnetic", "kind_of_order_is_decided_in_this_method": false, "net_moment_μB_per_formula_unit": 1.74, "formation_energy_with_spin_orbit_eV_per_atom": -0.734, "band_gap_with_spin_orbit_eV": 0.0, "states_at_fermi_level_with_spin_orbit_per_eV_per_atom": 0.77, "dimensions_of_bonding": 3, "is_polar": false, "nearest_neighbours_Å": {"Y–Ir": 2.92, "Y–Sn": 3.18}, "neighbours": {"Y1": "1 Ir at 3.28 Å, 4 Sn at 3.30 Å and 6 Y (4 at 3.57 and 2 at 3.64 Å)", "Y2": "2 Ir at 2.92 Å, 2 Sn at 3.18 Å and 8 Y (2 at 3.43, 4 at 3.57 and 2 at 3.64 Å)", "Ir": "9 Y (6 at 2.92 and 3 at 3.28 Å) [tricapped trigonal prism]", "Sn": "9 Y (3 at 3.18 and 6 at 3.30 Å)"}, "lowest_mixture_of_other_formulas": [{"formula": "Y5Sn3", "space_group": "P6_3/mcm", "share_of_atoms": 0.593, "formation_energy_eV_per_atom": -0.866, "structure_is_from": "the Materials Project"}, {"formula": "Y5Ir2", "space_group": "C2/c", "share_of_atoms": 0.389, "formation_energy_eV_per_atom": -0.685, "structure_is_from": "the Materials Project"}, {"formula": "Y", "share_of_atoms": 0.018}], "energy_above_that_mixture_meV_per_atom": 46}, "notes_on_the_results": {"notes": ["A rougher run with slight opposed spins ended close enough in energy to parallel spins that those may not be the lowest, so the kind of order isn't decided."]}, "run_times": {"relaxation_and_ground_state": ["The learned potential PET-MAD, first guess at the structure, which DFT may not use (9 atoms): 13 s on 4 vCPUs (AMD EPYC).", "r²SCAN single point, 8 runs (9 atoms): from 11 s (200 k-points, light settings) to 76 s (200 k-points, spin-polarised, light settings) on 4 vCPUs (AMD EPYC), summing to 5.0 min.", "r²SCAN single point, 4 runs (18 atoms, spin-polarised, light settings): from 40 s (100 k-points) to 97 s (180 k-points) on 16 vCPUs (AMD EPYC), summing to 3.9 min.", "r²SCAN relaxation, 2 runs (9 atoms, 225 k-points, 5 steps): 10 s and 22 s (spin-polarised) on 16 vCPUs (AMD EPYC).", "r²SCAN single point with band energies (9 atoms, 432 k-points, bands at 98 k-points, spin-polarised): 38 s on 16 vCPUs (AMD EPYC).", "r²SCAN single point with density of states (9 atoms, 112 k-points, 896-point k-mesh for the density of states, spin-polarised): 16 s on 16 vCPUs (AMD EPYC).", "r²SCAN+SOC single point with density of states (9 atoms, 112 k-points, 896-point k-mesh for the density of states): 43 s on 16 vCPUs (AMD EPYC).", "Together these used 2.0 vCPU-hours."]}}